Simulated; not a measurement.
{"material": "amorphous SiO₂/largely crystalline HfO₂ with an oxide layer of 75% Lu and 25% Gd", "family": "dipole layers between amorphous silica and largely crystalline hafnia", "design": {"dopant": "Lu", "codopant": "Gd", "share": 25}, "added_cations_1e14_per_cm2": {"Gd": 1.81, "Lu": 5.44}, "method": "Learned potentials made this structure. NEP89 quenched the two films, and PET-MAD relaxed them, and then, with every mass set to 25 u, melted the middle of the stack at 5000 K, held it at 3200 K for 4.5 ps, cooled it to 1400 K in 9 ps and then to 100 K, and relaxed it. r²SCAN in VASP at 420 eV (PAW, Γ point, dipole correction) then relaxed it for up to 12 steps, towards 0.12 eV/Å. Atoms tagged 0 stayed where the potentials put them, and those tagged 2 moved as one body. A threshold shift is the vacuum step of a blank, which is the same stack with a layer of HfO₂, less this stack's. The learned potential is poor for open 4f shells, so it melted Y in place of Gd, and only the DFT relaxation tells the two apart. There Gd is trivalent, with its 4f electrons held in the core, so their levels are left out of the gap. Our DFT code has no PAW file of Eu, Gd or Yb with 4f in the core, so VASP calculated these cells. The undoped ones are our DFT code's.", "check_against_measurements": "This method missed its check: for six elements, differences between mean shifts were 0.32 V off, where 0.25 was allowed and predicting no change gives 0.44. That supports a large change's direction, and not its size. The other quantities are unchecked. Measured with Gd alone, in other stacks: about −0.35 V from a cap of unknown dose, though +0.11 V without the gate's silicon overlayer (Caraveo-Frescas et al., Applied Physics Letters, 2012). No measured shift was compared for Lu.", "limits": "There is no silicon channel, gate metal or fixed charge, and the layer was put at the interface by hand. The potentials have no explicit long-range electrostatics. PET-MAD's energies favour large dipoles more than r²SCAN's do, so it probably exaggerates differences between layers. The slab's free faces can set its gap. The melt's height is fixed by an assumed volume for each oxide, which the added thickness mostly repeats.", "note": "This is one small glass. Its step scatters from glass to glass by 0.6 to 1.2 V, depending on the layer, so only the mean of many is a prediction. A state's shares are of its weight inside VASP's PAW spheres, and another division would give other shares.", "zero_of_the_shifts": "The blank only adds HfO₂ to HfO₂, which should shift nothing, yet its vacuum step lies 0.26 ± 0.05 V from that of the stack with no layer, for an unknown cause. So the zero of these shifts is unsure by about that much, and those from the blank were mostly more negative than the measured ones.", "threshold_shift_of_all_cells_V": {"mean": -0.373, "standard_error": 0.072, "cells": 128, "mean_from_the_stack_with_no_layer": -0.108}, "r2SCAN": {"vacuum_step_hafnia_less_silica_eV": 0.242, "slab_gap_eV": 3.804, "highest_filled_state_shares": {"O": 0.89, "Si": 0.0, "Hf": 0.07, "Gd": 0.0, "Lu": 0.04}, "lowest_empty_state_shares": {"O": 0.48, "Si": 0.45, "Hf": 0.01, "Gd": 0.0, "Lu": 0.06}, "threshold_shift_V": -1.659, "largest_force_left_eV_per_angstrom": 2.364, "dopants": {"Gd": {"effective_coordination_number": 5.37, "oxygen_bond_angstrom": 2.276, "share_of_its_oxygens_on_Si": 0.27, "share_of_its_oxygens_on_Hf": 0.82}, "Lu": {"effective_coordination_number": 4.88, "oxygen_bond_angstrom": 2.18, "share_of_its_oxygens_on_Si": 0.69, "share_of_its_oxygens_on_Hf": 0.46}}, "Si_O_Si_bridges": 39, "oxygens_on_one_Si": 19, "O_O_bonds": 0}, "structure_from_the_learned_potentials": {"cell_angstrom": [10.5, 10.5, 29.0], "elements": "O O O O O O Si O O O O O Si Si O O Si O O Si O O Si Si O O O Si O Si Si O O O O O Si O O O Si O O Si Si Si O Si Si Si Si Si O O Si Si O O O O O Si O O Si O O O O O O O Hf O Hf Hf O Hf Hf Hf O Hf O O O O O O O Hf Hf O Hf Hf O O O O Hf O O O Hf O O O O Hf O O O O O Hf O O O Hf Hf Hf O Hf O O O Hf Hf O O O O O O O O O O Hf Hf O O O Hf O O O O O O O Gd O O Lu Gd Lu O Lu Lu O O Lu Lu O", "tags": "11011101000011110100001111110101011001101010001011111001111110011000000121112121222212212121211121221121211211122111211112222122112212222121112211111111111111111111", "positions_angstrom": [[9.601, 7.405, 13.247], [5.012, 6.01, 14.044], [5.738, 10.232, 6.2], [7.228, 2.768, 11.947], [5.82, 5.434, 16.404], [4.699, 0.868, 10.465], [6.43, 6.566, 7.429], [7.112, 6.934, 12.659], [1.25, 0.537, 7.313], [0.655, 1.933, 5.193], [3.642, 8.702, 6.638], [6.142, 5.999, 8.95], [6.054, 9.619, 13.847], [5.232, 7.043, 9.896], [10.051, 1.328, 8.965], [8.681, 4.501, 13.068], [0.728, 7.141, 7.829], [2.246, 1.806, 9.368], [9.621, 7.134, 5.283], [8.644, 1.46, 8.168], [10.139, 5.967, 7.587], [3.02, 0.403, 5.52], [5.518, 6.866, 12.754], [1.876, 1.226, 13.563], [8.857, 0.873, 11.33], [0.478, 1.353, 12.733], [0.384, 9.662, 11.171], [5.333, 4.694, 15.022], [0.461, 9.756, 5.088], [8.348, 2.361, 10.859], [0.999, 1.764, 8.35], [4.895, 6.353, 11.345], [2.16, 6.698, 7.177], [1.044, 7.673, 9.374], [4.986, 8.365, 13.272], [4.944, 6.432, 6.714], [1.363, 0.512, 5.697], [7.692, 2.081, 9.376], [9.463, 3.508, 10.7], [7.773, 0.113, 7.942], [3.428, 0.652, 9.512], [8.379, 9.39, 5.771], [9.615, 9.947, 13.6], [7.14, 9.61, 6.828], [4.124, 10.233, 6.578], [3.674, 7.267, 7.349], [8.434, 2.116, 14.292], [10.28, 2.947, 6.178], [1.561, 8.69, 10.566], [10.054, 0.101, 12.194], [1.942, 7.78, 16.765], [9.606, 4.799, 11.665], [8.962, 6.126, 10.998], [0.056, 8.493, 7.234], [9.87, 8.713, 5.781], [7.681, 3.225, 13.471], [2.29, 10.137, 13.822], [2.288, 7.969, 11.79], [6.374, 10.351, 12.46], [0.73, 8.347, 15.738], [8.411, 8.74, 11.179], [9.252, 5.818, 6.231], [8.962, 2.128, 6.716], [5.837, 8.475, 10.215], [8.54, 7.381, 11.974], [9.746, 4.379, 5.587], [3.961, 7.389, 8.944], [6.796, 8.162, 7.492], [7.65, 5.815, 6.636], [4.055, 0.388, 8.071], [0.745, 3.134, 7.493], [2.687, 9.82, 10.099], [5.161, 6.642, 22.382], [10.413, 6.923, 18.219], [5.352, 0.284, 18.62], [9.235, 8.699, 15.119], [5.16, 2.758, 23.855], [6.82, 8.095, 19.792], [3.41, 4.053, 23.485], [10.18, 5.581, 14.298], [1.661, 2.758, 23.858], [6.912, 9.305, 23.483], [10.411, 0.275, 22.097], [6.91, 2.804, 21.901], [7.099, 8.88, 14.821], [5.163, 8.01, 23.853], [5.16, 10.45, 23.907], [3.636, 1.17, 17.976], [3.408, 2.803, 21.901], [1.402, 5.372, 18.842], [3.41, 9.304, 23.483], [7.256, 9.843, 19.06], [6.908, 4.054, 23.485], [0.063, 2.712, 19.716], [4.914, 0.099, 14.431], [8.644, 7.22, 20.222], [3.41, 0.276, 22.094], [6.908, 1.672, 18.151], [8.658, 6.64, 22.383], [10.414, 8.054, 21.897], [2.101, 8.564, 18.198], [8.667, 1.866, 20.157], [10.411, 9.302, 23.484], [1.648, 3.98, 20.3], [3.412, 5.526, 22.096], [10.325, 4.028, 15.555], [5.158, 1.565, 20.281], [1.66, 6.64, 22.381], [10.007, 1.98, 17.789], [1.642, 1.459, 20.194], [5.24, 9.789, 16.896], [8.661, 8.009, 23.854], [8.66, 10.451, 23.912], [6.766, 2.89, 19.735], [2.092, 3.55, 17.92], [9.092, 10.3, 16.385], [10.411, 2.802, 21.903], [8.725, 0.497, 18.268], [10.414, 8.132, 19.765], [3.152, 2.695, 19.511], [2.012, 6.157, 16.967], [5.162, 1.391, 22.383], [3.412, 8.053, 21.899], [1.66, 5.2, 23.908], [5.16, 5.2, 23.91], [5.33, 5.523, 18.482], [1.66, 1.39, 22.385], [8.662, 2.759, 23.858], [6.989, 7.199, 17.968], [4.934, 3.629, 18.993], [8.657, 5.2, 23.912], [6.909, 5.526, 22.096], [1.582, 7.003, 20.282], [6.914, 8.055, 21.898], [1.66, 8.008, 23.852], [6.913, 0.278, 22.095], [1.661, 10.449, 23.911], [3.487, 7.722, 19.599], [10.409, 4.054, 23.487], [4.904, 9.199, 19.794], [5.365, 6.697, 20.263], [4.092, 3.767, 15.265], [8.662, 1.391, 22.386], [10.408, 5.526, 22.098], [4.449, 7.315, 17.876], [7.204, 4.688, 19.017], [8.987, 6.696, 15.647], [10.033, 9.934, 19.26], [3.208, 8.3, 15.758], [1.661, 1.786, 15.103], [2.119, 4.155, 15.82], [3.1, 1.773, 12.718], [10.034, 4.458, 18.895], [6.992, 10.094, 10.491], [8.687, 5.741, 17.691], [2.074, 7.936, 13.856], [1.588, 5.973, 14.479], [5.575, 7.785, 16.269], [4.042, 10.492, 12.286], [6.507, 3.885, 14.305], [3.396, 5.667, 19.228], [9.995, 1.86, 15.632], [3.478, 0.084, 16.02], [0.468, 5.039, 12.401]]}, "structure_after_r2SCAN": {"cell_angstrom": [10.5, 10.5, 29.0], "elements": "O O O O O O Si O O O O O Si Si O O Si O O Si O O Si Si O O O Si O Si Si O O O O O Si O O O Si O O Si Si Si O Si Si Si Si Si O O Si Si O O O O O Si O O Si O O O O O O O Hf O Hf Hf O Hf Hf Hf O Hf O O O O O O O Hf Hf O Hf Hf O O O O Hf O O O Hf O O O O Hf O O O O O Hf O O O Hf Hf Hf O Hf O O O Hf Hf O O O O O O O O O O Hf Hf O O O Hf O O O O O O O Gd O O Lu Gd Lu O Lu Lu O O Lu Lu O", "tags": "11011101000011110100001111110101011001101010001011111001111110011000000121112121222212212121211121221121211211122111211112222122112212222121112211111111111111111111", "positions_angstrom": [[9.526, 7.499, 13.281], [5.042, 6.206, 14.166], [5.738, 10.232, 6.2], [6.933, 2.813, 11.699], [5.586, 5.095, 16.378], [4.471, 0.629, 10.574], [6.43, 6.566, 7.429], [6.996, 7.152, 12.674], [1.25, 0.537, 7.313], [0.655, 1.933, 5.193], [3.642, 8.702, 6.638], [6.142, 5.999, 8.95], [5.728, 9.715, 13.947], [5.249, 7.048, 9.9], [10.043, 1.361, 8.982], [8.196, 4.642, 12.922], [0.728, 7.141, 7.829], [2.258, 1.838, 9.346], [9.621, 7.134, 5.283], [8.644, 1.46, 8.168], [10.139, 5.967, 7.587], [3.02, 0.403, 5.52], [5.394, 7.006, 12.778], [1.276, 1.174, 13.432], [8.512, 0.915, 11.102], [0.042, 1.12, 12.39], [0.141, 9.448, 11.133], [5.008, 4.686, 14.903], [0.461, 9.756, 5.088], [8.144, 2.457, 10.69], [0.999, 1.764, 8.35], [4.851, 6.413, 11.365], [2.16, 6.698, 7.177], [0.983, 7.538, 9.403], [4.8, 8.481, 13.189], [4.944, 6.432, 6.714], [1.363, 0.512, 5.697], [7.6, 2.25, 9.161], [9.174, 3.692, 10.605], [7.773, 0.113, 7.942], [3.292, 0.558, 9.476], [8.379, 9.39, 5.771], [9.29, 9.988, 13.66], [7.14, 9.61, 6.828], [4.124, 10.233, 6.578], [3.674, 7.267, 7.349], [8.081, 2.228, 14.104], [10.28, 2.947, 6.178], [1.416, 8.652, 10.537], [9.511, -0.186, 12.009], [1.566, 7.607, 16.674], [9.279, 4.939, 11.628], [8.817, 6.388, 10.995], [0.056, 8.493, 7.234], [9.87, 8.713, 5.781], [7.272, 3.27, 13.247], [1.817, 10.152, 13.934], [2.246, 8.152, 11.836], [6.09, 10.532, 12.618], [0.269, 8.323, 15.846], [8.338, 9.152, 11.57], [9.252, 5.818, 6.231], [8.962, 2.128, 6.716], [6.002, 8.422, 10.198], [8.424, 7.586, 12.053], [9.746, 4.379, 5.587], [3.961, 7.389, 8.944], [6.796, 8.162, 7.492], [7.65, 5.815, 6.636], [4.055, 0.388, 8.071], [0.745, 3.134, 7.493], [2.375, 9.783, 9.837], [4.867, 6.452, 22.295], [10.105, 6.718, 18.15], [5.077, 0.068, 18.502], [8.88, 8.772, 15.155], [4.866, 2.568, 23.768], [6.538, 7.902, 19.732], [3.116, 3.864, 23.398], [9.642, 5.576, 14.342], [1.367, 2.568, 23.771], [6.618, 9.115, 23.396], [10.117, 0.085, 22.01], [6.616, 2.614, 21.814], [6.772, 8.953, 14.887], [4.869, 7.82, 23.766], [4.866, 10.26, 23.82], [3.336, 0.95, 17.881], [3.115, 2.613, 21.813], [1.143, 5.176, 18.788], [3.117, 9.114, 23.396], [6.953, 9.583, 18.818], [6.614, 3.864, 23.398], [-0.222, 2.542, 19.688], [4.481, 0.094, 14.492], [8.344, 7.018, 20.174], [3.117, 0.086, 22.006], [6.594, 1.482, 18.095], [8.365, 6.45, 22.296], [10.12, 7.865, 21.81], [1.872, 8.429, 18.072], [8.361, 1.642, 20.103], [10.117, 9.112, 23.397], [1.403, 3.751, 20.188], [3.118, 5.337, 22.009], [9.63, 4.137, 15.73], [4.854, 1.313, 20.184], [1.366, 6.45, 22.294], [9.716, 1.846, 17.789], [1.342, 1.261, 20.114], [4.838, 9.487, 16.834], [8.367, 7.819, 23.767], [8.366, 10.261, 23.825], [6.428, 2.675, 19.682], [1.884, 3.407, 17.795], [8.692, 10.371, 16.356], [10.118, 2.612, 21.816], [8.426, 0.357, 18.306], [10.1, 7.899, 19.7], [2.866, 2.451, 19.389], [1.68, 5.999, 16.945], [4.868, 1.201, 22.296], [3.118, 7.863, 21.811], [1.366, 5.01, 23.821], [4.866, 5.01, 23.823], [5.032, 5.311, 18.442], [1.367, 1.2, 22.298], [8.368, 2.569, 23.771], [6.662, 6.931, 17.961], [4.624, 3.438, 18.998], [8.363, 5.01, 23.824], [6.615, 5.336, 22.008], [1.302, 6.829, 20.185], [6.62, 7.865, 21.81], [1.366, 7.818, 23.765], [6.619, 0.088, 22.008], [1.368, 10.26, 23.824], [3.204, 7.531, 19.452], [10.116, 3.864, 23.4], [4.632, 8.978, 19.658], [5.085, 6.522, 20.167], [3.591, 4.01, 14.907], [8.369, 1.202, 22.299], [10.114, 5.336, 22.01], [4.131, 7.018, 17.693], [6.904, 4.433, 18.944], [8.486, 6.749, 15.552], [9.705, 9.689, 19.175], [2.703, 8.097, 15.546], [0.884, 1.959, 14.837], [1.665, 4.088, 15.691], [2.592, 1.694, 12.673], [9.785, 4.29, 18.903], [6.57, 10.312, 10.658], [8.4, 5.454, 17.576], [1.33, 7.962, 13.763], [1.001, 6.023, 14.545], [5.496, 7.542, 16.268], [3.603, 10.449, 12.47], [5.978, 3.77, 14.008], [3.119, 5.494, 19.198], [9.415, 1.871, 15.636], [3.075, -0.292, 16.065], [0.085, 5.004, 12.485]]}, "run_times": ["melt and quench of 2 cells with the learned potential PET-MAD, 64 runs (164 atoms): 4,223 to 5,994 s each on 4 vCPUs (AMD EPYC).", "r²SCAN relaxation in VASP, 128 runs (164 atoms): 2,207 to 19,687 s each on 16 vCPUs (AMD EPYC, Intel Xeon).", "HSE06 single point in VASP, 4 runs (164 atoms): 1,446 to 2,193 s each on 16 vCPUs (AMD EPYC)."]}